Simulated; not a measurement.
{"formula": "BaCu(CO3)F2", "space_group": "Pbcm", "property": "phonon spectrum", "method": {"name": "harmonic phonons by finite displacements in r²SCAN", "program": "The DFT code for the forces and phonopy 4.13 for the interpolation, with our own scripts for the force constants and sums", "known_error": "In our tests of r²SCAN on magnetic insulators, mostly with a U, the highest optical frequency at Γ, without any longitudinal shift, was typically 1% from the measured one and at worst 35% (17 crystals), and the entropy, which lacks the spins' part, up to 22% too low (4)."}, "notes": ["The force constants are from frozen waves at 8 distinct wavevectors, on a superlattice that is at least 9 Å across.", "The LO–TO splitting is from Born charges and ε∞ found by perturbation theory with PBEsol+U, on the crystal as relaxed in PBEsol+U, with a U of 7 eV on Cu, so the longitudinal modes and the highest frequency are less sure than the rest.", "The optical frequencies at Γ are without the shift of the longitudinal modes.", "On a superlattice under 10 Å across the displacements may be off by 5% or more, since it has few of the long waves on which they rest.", "The sums over the modes are given whether or not the crystal survives to each temperature, and leave out anharmonicity, thermal expansion and the spins' part.", "An instability between the calculated wavevectors could be missed, as could a weak one to a uniform strain.", "The Debye temperature is that of a Debye spectrum with the same mean frequency, and can lie far from the usual one, which rests on the sound waves.", "The dispersion's lines are in the reciprocal axes of the conventional cell, and run from Γ up to the wave that doubles the primitive cell. A point with * is interpolated, which is least sure for the lowest branches, and can make a real mode imaginary. At ζ = 0 the longitudinal modes have their shift for that direction. On a superlattice under 10 Å across, a low mode with * can be off by half or more, as one was in our test of HfVGe. Only the lowest and the highest modes are listed, and … stands for the rest.", "Wavevectors q are in the reciprocal axes of the conventional cell.", "The remaining notes are on the crystal's structure and ground state.", "r²SCAN can choose the wrong magnetic order, or give one to a crystal that really has none."], "caution": "The crystal's structure or ground state is in some doubt; see the notes after the results.", "structure": {"cell": {"a": 4.91, "b": 8.521, "c": 9.537}, "sites": [["Ba", "4c", 0.2262, 0.25, 0], ["Cu", "4d", 0.256, 0.5868, 0.25], ["C", "4d", 0.2908, 0.9165, 0.25], ["O", "4d", 0.1185, 0.803, 0.25], ["O", "4d", 0.2105, 0.0577, 0.25], ["O", "4d", 0.4509, 0.3847, 0.25], ["F", "8e", 0.2605, 0.5854, 0.0495]], "relaxed_in": "r²SCAN", "starting_structure": "a measured one from the Crystallography Open Database"}, "values": {"has_imaginary_modes": false, "highest_frequency_cm-1": 1571, "optical_frequencies_at_gamma_cm-1": [67, 70, 70, 72, 78, 83, 85, 90, 90, 97, 102, 106, 107, 107, 109, 109, 113, 120, 122, 124, 125, 129, 130, 130, 146, 149, 159, 168, 170, 176, 180, 181, 185, 191, 194, 196, 198, 200, 209, 212, 219, 222, 251, 257, 260, 260, 269, 270, 285, 285, 287, 290, 290, 293, 294, 301, 308, 327, 327, 365, 371, 396, 396, 407, 429, 448, 456, 459, 478, 719, 719, 728, 728, 743, 743, 743, 743, 835, 836, 837, 843, 1088, 1089, 1098, 1099, 1394, 1396, 1425, 1426, 1502, 1505, 1541, 1564], "highest_longitudinal_frequency_at_gamma_cm-1": 1571, "frequencies_at_zone_boundary_cm-1": {"q = (0, 0, 1/2)": [41, 41, 45, 45, 72, 72, 75, 75, 84, 84, 87, 87, 91, 91, 100, 100, 109, 109, 109, 109, 116, 116, 137, 137, 138, 138, 153, 153, 156, 156, 158, 158, 180, 180, 187, 187, 192, 192, 199, 199, 204, 204, 218, 218, 237, 237, 254, 254, 269, 269, 280, 280, 289, 289, 289, 289, 295, 295, 301, 301, 327, 327, 368, 368, 394, 394, 416, 416, 461, 461, 492, 492, 719, 719, 728, 728, 743, 743, 743, 743, 836, 836, 844, 844, 1088, 1088, 1099, 1099, 1395, 1395, 1426, 1426, 1503, 1503, 1552, 1552], "q = (0, 1/2, 0)": [50, 50, 52, 52, 71, 71, 74, 74, 85, 85, 94, 94, 100, 100, 114, 114, 115, 115, 117, 117, 124, 124, 131, 131, 136, 136, 138, 138, 155, 155, 173, 173, 174, 174, 187, 187, 192, 192, 193, 193, 205, 205, 210, 210, 241, 241, 259, 259, 264, 264, 265, 265, 283, 283, 287, 287, 292, 292, 297, 297, 363, 363, 379, 379, 399, 399, 410, 410, 450, 450, 470, 470, 727, 727, 728, 728, 739, 739, 740, 740, 835, 835, 840, 840, 1094, 1094, 1094, 1094, 1411, 1411, 1416, 1416, 1525, 1525, 1569, 1569], "q = (0, 1/2, 1/2)": [58, 58, 58, 58, 64, 64, 64, 64, 94, 94, 94, 94, 102, 102, 102, 102, 118, 118, 118, 118, 128, 128, 128, 128, 144, 144, 144, 144, 157, 157, 157, 157, 182, 182, 182, 182, 195, 195, 195, 195, 205, 205, 205, 205, 247, 247, 247, 247, 266, 266, 266, 266, 284, 284, 284, 284, 293, 293, 293, 293, 368, 368, 368, 368, 401, 401, 401, 401, 469, 469, 469, 469, 728, 728, 728, 728, 740, 740, 740, 740, 838, 838, 838, 838, 1094, 1094, 1094, 1094, 1413, 1413, 1413, 1413, 1541, 1541, 1541, 1541], "q = (1/2, 0, 0)": [68, 68, 71, 75, 75, 78, 80, 85, 85, 89, 94, 95, 100, 103, 106, 110, 116, 116, 118, 120, 123, 125, 131, 134, 139, 140, 141, 148, 148, 149, 152, 171, 177, 192, 195, 199, 203, 206, 211, 211, 224, 226, 231, 237, 245, 248, 253, 257, 261, 265, 266, 267, 274, 281, 286, 293, 297, 299, 308, 328, 346, 347, 379, 380, 393, 394, 396, 402, 453, 455, 460, 462, 721, 722, 730, 730, 736, 736, 738, 739, 836, 836, 837, 839, 1088, 1088, 1098, 1098, 1411, 1425, 1455, 1477, 1511, 1531, 1535, 1544], "q = (1/2, 1/2, 0)": [71, 71, 72, 72, 74, 74, 81, 81, 90, 90, 92, 92, 100, 100, 110, 110, 114, 114, 118, 118, 129, 129, 134, 134, 140, 140, 142, 142, 145, 145, 163, 163, 186, 186, 196, 196, 197, 197, 207, 207, 222, 222, 227, 227, 246, 246, 261, 261, 262, 262, 272, 272, 280, 280, 290, 290, 295, 295, 318, 318, 366, 366, 366, 366, 394, 394, 400, 400, 455, 455, 460, 460, 725, 725, 725, 725, 738, 738, 739, 739, 836, 836, 838, 838, 1093, 1093, 1093, 1093, 1428, 1428, 1440, 1440, 1528, 1528, 1547, 1547], "q = (1/2, 1/2, 1/2)": [73, 73, 73, 73, 84, 84, 84, 84, 86, 86, 86, 86, 102, 102, 102, 102, 121, 121, 121, 121, 128, 128, 128, 128, 143, 143, 143, 143, 154, 154, 154, 154, 190, 190, 190, 190, 204, 204, 204, 204, 222, 222, 222, 222, 250, 250, 250, 250, 270, 270, 270, 270, 282, 282, 282, 282, 308, 308, 308, 308, 366, 366, 366, 366, 394, 394, 394, 394, 461, 461, 461, 461, 725, 725, 725, 725, 738, 738, 738, 738, 837, 837, 837, 837, 1093, 1093, 1093, 1093, 1434, 1434, 1434, 1434, 1537, 1537, 1537, 1537], "q = (1/2, 0, 1/2)": [73, 73, 74, 74, 79, 79, 80, 80, 92, 92, 96, 96, 96, 96, 104, 104, 115, 115, 122, 122, 132, 132, 134, 134, 138, 138, 138, 138, 145, 145, 166, 166, 189, 189, 191, 191, 209, 209, 213, 213, 217, 217, 244, 244, 244, 244, 249, 249, 256, 256, 270, 270, 270, 270, 296, 296, 301, 301, 315, 315, 346, 346, 381, 381, 390, 390, 396, 396, 461, 461, 461, 461, 722, 722, 730, 730, 736, 736, 738, 738, 837, 837, 837, 837, 1088, 1088, 1098, 1098, 1418, 1418, 1467, 1467, 1519, 1519, 1540, 1540]}, "dispersion_cm-1": {"(ζ, 0, 0)": {"ζ = 0": [0, 0, 0, 67, 69, 70, 73, 78, 83, 85, 90, 90, 97, 106, 107, 107, 109, 109, "…", 1494, 1502, 1505, 1541, 1570], "ζ = 1/4*": [40, 46, 67, 71, 72, 72, 81, 81, 85, 86, 93, 97, 97, 104, 108, 108, "…", 1484, 1506, 1518, 1538, 1559], "ζ = 1/2": [68, 69, 71, 75, 75, 78, 80, 85, 85, 89, 94, 95, 100, 103, 106, "…", 1477, 1511, 1531, 1535, 1544]}, "(0, ζ, 0)": {"ζ = 0": [0, 0, 0, 67, 69, 70, 73, 78, 83, 85, 90, 95, 97, 102, 107, 107, 109, "…", 1426, 1505, 1541, 1564, 1571], "ζ = 1/4*": [26, 29, 50, 66, 68, 70, 71, 75, 77, 88, 93, 96, 101, 105, 107, "…", 1423, 1512, 1536, 1566, 1570], "ζ = 1/2": [50, 50, 52, 52, 71, 71, 74, 74, 85, 85, 94, 94, 100, 100, 114, 114, 115, 115, 117, 117, 124, 124, 131, 131, 136, 136, 138, 138, 155, 155, "…", 1094, 1094, 1411, 1411, 1416, 1416, 1525, 1525, 1569, 1569]}, "(0, 0, ζ)": {"ζ = 0": [0, 0, 0, 67, 69, 70, 73, 78, 83, 85, 90, 90, 97, 102, 106, 107, 107, 109, "…", 1426, 1502, 1505, 1541, 1564], "ζ = 1/4*": [21, 23, 38, 59, 62, 74, 74, 77, 85, 86, 90, 90, 93, 101, 101, 103, "…", 1426, 1502, 1505, 1544, 1561], "ζ = 1/2": [41, 41, 45, 45, 72, 72, 75, 75, 84, 84, 87, 87, 91, 91, 100, 100, 109, 109, 109, 109, 116, 116, 137, 137, 138, 138, 153, 153, 156, 156, "…", 1099, 1099, 1395, 1395, 1426, 1426, 1503, 1503, 1552, 1552]}}, "density_of_states": {"bin_width_cm-1": 100, "percent_of_modes": [13, 26, 21, 9, 6, 0, 0, 8, 4, 0, 4, 0, 0, 0, 4, 4]}, "mean_frequency_cm-1": 423, "mean_frequency_by_element_cm-1": {"Ba": 91, "Cu": 211, "C": 1014, "O": 525, "F": 248}, "debye_temperature_of_the_mean_frequency_K": 812, "widest_gap_cm-1": 295, "branch_groups": [{"branches": 68, "range_cm-1": [0, 429], "kinetic_energy_percent": {"O": 32, "F": 31, "Ba": 18, "Cu": 16}}, {"branches": 4, "range_cm-1": [448, 499], "kinetic_energy_percent": {"F": 66, "Cu": 34}}, {"branches": 8, "range_cm-1": [719, 744], "kinetic_energy_percent": {"O": 93}}, {"branches": 4, "range_cm-1": [835, 844], "kinetic_energy_percent": {"C": 77, "O": 22}}, {"branches": 4, "range_cm-1": [1088, 1099], "kinetic_energy_percent": {"O": 99}}, {"branches": 4, "range_cm-1": [1394, 1494], "kinetic_energy_percent": {"C": 73, "O": 27}}, {"branches": 4, "range_cm-1": [1502, 1571], "kinetic_energy_percent": {"C": 72, "O": 28}}], "zero_point_energy_meV_per_atom": 78.8, "vibrational_free_energy_meV_per_atom": {"50 K": 78, "100 K": 76, "200 K": 64, "298 K": 44, "600 K": -51, "1000 K": -230}, "vibrational_entropy_J_per_K_mol_atoms": {"50 K": 2.1, "100 K": 7.0, "200 K": 16.0, "298 K": 22.7, "600 K": 36.8, "1000 K": 48.5}, "isochoric_heat_capacity_J_per_K_mol_atoms": {"50 K": 4.5, "100 K": 10.0, "200 K": 15.5, "298 K": 18.2, "600 K": 22.0, "1000 K": 23.6}, "isochoric_specific_heat_at_298_K_J_per_g_K": 0.487, "mean_on_site_force_constant_N_per_m": {"Ba": 79, "Cu": 236, "C": 906, "O": 407, "F": 85}, "rms_displacement_along_one_axis_at_298_K_Å": {"Ba": 0.095, "Cu": 0.088, "C": 0.083, "O": 0.099, "F": 0.124}, "rms_displacement_along_one_axis_at_0_K_Å": {"Ba": 0.039, "Cu": 0.043, "C": 0.051, "O": 0.06, "F": 0.069}, "rms_displacement_by_axis_at_298_K_Å": {"Ba": {"a": 0.098, "b": 0.098, "c": 0.089}, "Cu": {"a": 0.09, "b": 0.085, "c": 0.09}, "C": {"a": 0.08, "b": 0.073, "c": 0.094}, "O": {"a": 0.09, "b": 0.083, "c": 0.122}, "F": {"a": 0.136, "b": 0.134, "c": 0.098}}}, "ground_state": {"method": "r²SCAN", "program": "dft", "energy_above_hull_meV_per_atom": 0, "magnetic_order": "ferromagnetic", "kind_of_order_is_decided_in_this_method": false}, "notes_on_the_results": {"notes": ["The zone's boundary is listed only where a wave doubles the cell. The softest mode there has 54% of its kinetic energy on Ba, 18% on Cu, 13% on O and 12% on F, and moves the atoms mostly along a. Ba moves furthest.", "The forces are those of its calculated ferromagnetic order at 0 K.", "The remaining notes are on the crystal's structure and ground state.", "The magnetic order is undecided, since the lowest states are too close to rank with confidence.", "Without a U, the gap in r²SCAN of a compound with moments on an open d shell can be several times too narrow."]}, "run_times": {"this_property": ["r²SCAN single point, 124 runs (spin-polarised): from 31 s (32 atoms, 64 k-points) to 2.3 min (64 atoms, 32 k-points) on 16 vCPUs (AMD EPYC), summing to 3.0 h.", "PBEsol+U single point, 2 runs (32 atoms, 24 k-points, spin-polarised): 27 to 28 s each on 4 vCPUs (AMD EPYC).", "PBEsol+U single point (32 atoms, 108 k-points, spin-polarised): 22 s on 16 vCPUs (AMD EPYC).", "PBEsol+U search for the lowest filling of the orbitals (32 atoms, 12 k-points, spin-polarised, light settings): 24 s on 4 vCPUs (AMD EPYC).", "PBEsol+U relaxation (32 atoms, 24 k-points, spin-polarised, 7 steps): 29 s on 16 vCPUs (AMD EPYC).", "PBEsol+U single point with band energies, 3 runs (32 atoms, 108 k-points, spin-polarised): from 21 s (bands at 7 k-points) to 35 s (bands at 55 k-points) on 16 vCPUs (AMD EPYC), summing to 85 s.", "PBEsol+U DFPT permittivity and Born charges with their ground state (32 atoms, 54 k-points, 96-point k-mesh for the field's response in a reduced basis, spin-polarised): 9.4 min on 16 vCPUs (AMD EPYC).", "phonopy, phonon spectrum and thermal properties from given force constants (32 atoms): 10 s on 4 vCPUs (Intel Xeon).", "phonopy, phonon density of states from given force constants (32 atoms): 4 s on 4 vCPUs (Intel Xeon).", "phonopy, phonon dispersion from given force constants (32 atoms): 3 s on 4 vCPUs (Intel Xeon).", "Together these used 51 vCPU-hours."]}}